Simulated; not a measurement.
{"material": "amorphous SiO₂/largely crystalline HfO₂ with an oxide layer of 75% Sc and 25% Ti", "family": "dipole layers between amorphous silica and largely crystalline hafnia", "design": {"dopant": "Ti", "codopant": "Sc", "share": 75}, "added_cations_1e14_per_cm2": {"Sc": 5.44, "Ti": 1.81}, "method": "Learned potentials made this structure. NEP89 quenched the two films, and PET-MAD relaxed them, and then, with every mass set to 25 u, melted the middle of the stack at 5000 K, held it at 3200 K for 4.5 ps, cooled it to 1400 K in 9 ps and then to 100 K, and relaxed it. r²SCAN at 500 eV (PAW, Γ point, dipole correction) then relaxed it for up to 12 steps, towards 0.12 eV/Å. Atoms tagged 0 stayed where the potentials put them, and those tagged 2 moved as one body. The undoped stacks' and crystalline oxides' values were calculated beforehand in the DFT code, with the same PAW files. A threshold shift is the vacuum step of a blank, which is the same stack with a layer of HfO₂, less this stack's.", "check_against_measurements": "This method missed its check: for six elements, differences between mean shifts were 0.32 V off, where 0.25 was allowed and predicting no change gives 0.44. That supports a large change's direction, and not its size. The other quantities are unchecked. Measured with Sc alone, in other stacks: −0.05 V for a whole film of its oxide, with fixed charge taken out (Adachi et al., ECS Transactions 11(4), 157, 2007). Measured with Ti alone, in other stacks: about +0.25 V for 1 nm of its oxide (Maeng et al., Applied Physics Letters 96, 082905, 2010).", "limits": "There is no silicon channel, gate metal or fixed charge, and the layer was put at the interface by hand. The potentials have no explicit long-range electrostatics. PET-MAD's energies favour large dipoles more than r²SCAN's do, so it probably exaggerates differences between layers. The slab's free faces can set its gap. The melt's height is fixed by an assumed volume for each oxide, which the added thickness mostly repeats.", "note": "This is one small glass. Its step scatters from glass to glass by 0.6 to 1.2 V, depending on the layer, so only the mean of many is a prediction. A state's shares are as the DFT code divides it among the atoms, and another division would give other shares.", "zero_of_the_shifts": "The blank only adds HfO₂ to HfO₂, which should shift nothing, yet its vacuum step lies 0.26 ± 0.05 V from that of the stack with no layer, for an unknown cause. So the zero of these shifts is unsure by about that much, and those from the blank were mostly more negative than the measured ones. This layer's mean shift is negative from the blank and positive from the stack with no layer, so the calculation doesn't show which way it moves a threshold.", "threshold_shift_of_all_cells_V": {"mean": -0.134, "standard_error": 0.06, "cells": 128, "mean_from_the_stack_with_no_layer": 0.131}, "r2SCAN": {"vacuum_step_hafnia_less_silica_eV": -0.757, "slab_gap_eV": 3.416, "highest_filled_state_shares": {"O": 0.95, "Si": 0.0, "Hf": 0.04, "Ti": 0.0, "Sc": 0.0}, "lowest_empty_state_shares": {"O": 0.23, "Si": 0.01, "Hf": 0.02, "Ti": 0.71, "Sc": 0.04}, "threshold_shift_V": -0.608, "largest_force_left_eV_per_angstrom": 0.08, "dopants": {"Sc": {"effective_coordination_number": 4.79, "oxygen_bond_angstrom": 2.093, "share_of_its_oxygens_on_Si": 0.44, "share_of_its_oxygens_on_Hf": 0.68}, "Ti": {"effective_coordination_number": 3.91, "oxygen_bond_angstrom": 1.84, "share_of_its_oxygens_on_Si": 0.5, "share_of_its_oxygens_on_Hf": 0.5}}, "Si_O_Si_bridges": 40, "oxygens_on_one_Si": 16, "O_O_bonds": 0}, "structure_from_the_learned_potentials": {"cell_angstrom": [10.5, 10.5, 29.0], "elements": "O O O O O Si Si O Si Si Si Si O O O O O O Si O O O Si O Si Si O Si Si O O O O O O Si O O O O Si O O O O Si Si Si O O O Si Si Si O O O O O O O Si O O O Si O O Si Si O O Hf O O O Hf Hf O O O O Hf O O Hf O O Hf O Hf O O O Hf O O O O O Hf Hf O O O O O O O Hf O O O O O O O Hf Hf Hf Hf O O O O O Hf O O Hf Hf O O Hf Hf O O Hf Hf O Hf Hf O O Ti O O O Sc Ti O O O O Sc Sc O Sc O Sc O O Sc O O", "tags": "000111011101001011000011101100111010001100010100101011000010011110001111122112112121112111222211122221122222211211121122211122222212112112111221111111111111111111111", "positions_angstrom": [[0.65, 7.372, 8.803], [7.923, 1.244, 9.032], [8.606, 9.774, 6.019], [3.234, 5.754, 15.883], [3.532, 3.242, 15.649], [7.762, 6.678, 10.195], [7.054, 9.508, 6.461], [6.348, 6.635, 11.002], [8.126, 2.829, 9.378], [6.486, 3.155, 11.861], [3.577, 5.791, 7.394], [4.216, 9.547, 16.263], [9.646, 9.429, 8.326], [1.666, 3.479, 5.467], [8.745, 7.982, 10.352], [0.365, 2.667, 7.565], [10.204, 4.204, 12.558], [3.818, 5.265, 11.191], [6.63, 6.561, 7.197], [2.725, 1.775, 7.088], [2.504, 6.864, 6.795], [7.392, 6.573, 8.641], [2.342, 4.447, 15.888], [3.237, 0.632, 11.16], [10.416, 5.22, 13.884], [6.426, 0.661, 8.769], [5.564, 0.417, 10.06], [10.073, 4.537, 10.957], [10.016, 9.482, 6.758], [9.395, 3.806, 5.694], [9.467, 3.088, 10.342], [8.833, 5.513, 10.642], [5.224, 2.16, 12.003], [0.58, 0.2, 6.575], [8.428, 8.901, 18.03], [1.262, 1.297, 7.578], [8.175, 3.65, 8.007], [7.003, 2.709, 5.768], [6.854, 3.291, 10.268], [2.656, 2.984, 10.07], [0.353, 3.848, 6.418], [1.536, 0.612, 9.007], [5.041, 6.431, 7.485], [5.53, 10.134, 12.486], [3.737, 4.37, 6.648], [5.075, 3.751, 16.046], [5.783, 1.675, 6.077], [3.136, 2.977, 6.083], [10.366, 0.521, 16.408], [4.432, 2.27, 5.35], [6.012, 4.562, 12.446], [7.929, 3.869, 6.42], [2.656, 4.632, 10.199], [2.026, 1.462, 10.431], [6.676, 9.743, 8.034], [6.801, 7.912, 6.292], [5.627, 1.62, 7.711], [6.175, 0.134, 5.635], [5.778, 4.955, 15.272], [0.434, 5.36, 7.035], [0.163, 8.031, 6.342], [10.171, 8.478, 9.563], [0.451, 9.001, 10.854], [7.802, 2.716, 12.689], [1.776, 3.921, 17.36], [0.928, 6.899, 7.248], [2.892, 5.455, 8.825], [7.207, 5.324, 6.31], [4.833, 0.684, 11.467], [5.189, 5.87, 11.953], [1.062, 4.964, 10.529], [5.193, 9.19, 15.016], [9.341, 0.158, 14.739], [1.463, 0.068, 21.637], [10.207, 8.174, 23.647], [4.85, 3.927, 17.695], [10.066, 2.115, 17.897], [3.21, 1.485, 22.121], [3.139, 0.215, 16.156], [10.17, 1.209, 19.902], [6.711, 0.115, 23.592], [3.218, 1.224, 19.99], [10.208, 6.733, 22.124], [0.818, 1.667, 11.496], [4.942, 1.364, 18.094], [8.515, 5.106, 19.517], [4.958, 7.848, 21.834], [7.312, 0.524, 14.737], [1.437, 10.406, 19.565], [6.77, 7.382, 16.142], [4.959, 9.321, 23.222], [8.47, 5.32, 21.638], [3.209, 0.116, 23.593], [8.456, 7.846, 21.836], [3.234, 2.442, 18.222], [4.914, 6.636, 18.104], [8.522, 6.361, 17.951], [6.705, 8.174, 23.65], [4.959, 2.599, 21.83], [6.711, 5.364, 23.593], [4.96, 4.071, 23.221], [1.43, 5.043, 19.449], [3.26, 9.191, 19.665], [10.212, 5.365, 23.597], [3.21, 5.366, 23.595], [3.21, 8.176, 23.648], [8.47, 0.068, 21.638], [1.462, 5.318, 21.638], [10.212, 0.114, 23.595], [10.18, 7.794, 18.298], [10.208, 6.394, 19.998], [8.46, 2.597, 21.835], [3.213, 6.392, 19.982], [5.049, 9.264, 17.668], [10.208, 7.972, 16.246], [1.459, 7.846, 21.837], [8.996, 5.163, 14.725], [3.113, 7.691, 18.323], [3.208, 6.736, 22.123], [6.707, 6.735, 22.124], [1.46, 9.321, 23.223], [1.431, 6.524, 18.126], [6.85, 3.964, 19.323], [10.49, 6.742, 13.358], [4.964, 0.072, 21.637], [10.211, 2.924, 23.645], [8.46, 9.32, 23.223], [6.708, 2.925, 23.646], [1.462, 2.596, 21.833], [1.462, 4.07, 23.222], [8.386, 10.275, 19.576], [3.212, 2.924, 23.647], [6.739, 6.429, 19.933], [6.763, 7.712, 18.177], [6.709, 1.487, 22.122], [10.212, 9.192, 19.81], [8.33, 1.111, 18.09], [8.463, 4.07, 23.222], [4.992, 10.427, 19.534], [6.686, 1.191, 20.016], [4.998, 5.13, 19.459], [10.211, 1.483, 22.121], [4.961, 5.321, 21.636], [3.187, 3.903, 19.619], [9.655, 1.928, 12.379], [9.689, 2.101, 14.234], [0.487, 9.605, 14.152], [1.136, 4.58, 14.774], [6.738, 2.356, 18.072], [6.571, 9.67, 13.918], [3.238, 8.21, 16.248], [9.224, 0.228, 12.537], [8.267, 8.686, 13.998], [1.512, 1.403, 18.157], [10.153, 8.628, 12.608], [7.992, 3.329, 15.034], [1.411, 9.053, 17.988], [1.368, 9.556, 16.0], [10.185, 3.898, 19.176], [8.62, 7.123, 15.439], [6.255, 2.627, 15.998], [6.59, 9.147, 19.703], [4.852, 6.752, 15.208], [8.753, 3.232, 16.83], [4.853, 6.795, 13.21]]}, "structure_after_r2SCAN": {"cell_angstrom": [10.5, 10.5, 29.0], "elements": "O O O O O Si Si O Si Si Si Si O O O O O O Si O O O Si O Si Si O Si Si O O O O O O Si O O O O Si O O O O Si Si Si O O O Si Si Si O O O O O O O Si O O O Si O O Si Si O O Hf O O O Hf Hf O O O O Hf O O Hf O O Hf O Hf O O O Hf O O O O O Hf Hf O O O O O O O Hf O O O O O O O Hf Hf Hf Hf O O O O O Hf O O Hf Hf O O Hf Hf O O Hf Hf O Hf Hf O O Ti O O O Sc Ti O O O O Sc Sc O Sc O Sc O O Sc O O", "tags": "000111011101001011000011101100111010001100010100101011000010011110001111122112112121112111222211122221122222211211121122211122222212112112111221111111111111111111111", "positions_angstrom": [[0.65, 7.372, 8.803], [7.923, 1.244, 9.032], [8.606, 9.774, 6.019], [2.856, 5.475, 16.077], [3.17, 3.08, 15.158], [7.744, 6.635, 10.194], [7.054, 9.508, 6.461], [6.344, 6.595, 11.016], [8.096, 2.822, 9.357], [6.433, 3.094, 11.785], [3.577, 5.791, 7.394], [3.923, 9.306, 16.207], [9.646, 9.429, 8.326], [1.666, 3.479, 5.467], [8.741, 7.94, 10.368], [0.365, 2.667, 7.565], [10.085, 4.05, 12.472], [3.812, 5.191, 11.163], [6.63, 6.561, 7.197], [2.725, 1.775, 7.088], [2.504, 6.864, 6.795], [7.392, 6.573, 8.641], [2.016, 4.131, 15.776], [3.191, 0.594, 11.119], [10.063, 4.998, 13.836], [6.426, 0.661, 8.769], [5.554, 0.41, 10.045], [10.045, 4.471, 10.902], [10.016, 9.482, 6.758], [9.395, 3.806, 5.694], [9.458, 3.043, 10.258], [8.817, 5.461, 10.579], [5.161, 2.12, 11.972], [0.58, 0.2, 6.575], [8.099, 8.292, 17.77], [1.262, 1.297, 7.578], [8.175, 3.65, 8.007], [7.003, 2.709, 5.768], [6.793, 3.283, 10.2], [2.636, 2.962, 10.024], [0.353, 3.848, 6.418], [1.536, 0.612, 9.007], [5.041, 6.431, 7.485], [5.383, 10.029, 12.411], [3.737, 4.37, 6.648], [4.682, 3.339, 15.776], [5.783, 1.675, 6.077], [3.136, 2.977, 6.083], [10.132, 0.038, 16.234], [4.432, 2.27, 5.35], [6.019, 4.504, 12.408], [7.929, 3.869, 6.42], [2.636, 4.601, 10.177], [2.007, 1.452, 10.407], [6.676, 9.743, 8.034], [6.801, 7.912, 6.292], [5.627, 1.62, 7.711], [6.175, 0.134, 5.635], [5.428, 4.606, 15.166], [0.434, 5.36, 7.035], [0.163, 8.031, 6.342], [10.169, 8.465, 9.544], [0.442, 8.944, 10.844], [7.74, 2.566, 12.557], [1.481, 3.314, 17.114], [0.928, 6.899, 7.248], [2.892, 5.455, 8.825], [7.207, 5.324, 6.31], [4.772, 0.648, 11.425], [5.166, 5.8, 11.93], [1.043, 4.925, 10.53], [5.023, 9.502, 15.056], [9.217, -0.033, 14.5], [1.098, -0.651, 21.38], [9.842, 7.454, 23.39], [4.37, 3.329, 17.406], [9.681, 1.498, 17.77], [2.845, 0.766, 21.864], [2.744, -0.103, 16.36], [9.72, 0.537, 19.686], [6.346, -0.604, 23.335], [2.916, 0.507, 19.728], [9.843, 6.014, 21.867], [0.8, 1.647, 11.456], [4.662, 0.749, 17.86], [8.132, 4.47, 19.252], [4.593, 7.129, 21.576], [7.267, 0.566, 14.488], [1.141, 9.688, 19.319], [6.419, 7.069, 15.858], [4.594, 8.602, 22.965], [8.105, 4.6, 21.381], [2.844, -0.604, 23.336], [8.091, 7.126, 21.579], [2.882, 1.723, 17.958], [4.637, 6.037, 17.837], [8.129, 5.767, 17.717], [6.34, 7.455, 23.393], [4.594, 1.88, 21.573], [6.346, 4.645, 23.336], [4.594, 3.351, 22.964], [1.092, 4.35, 19.207], [2.914, 8.479, 19.344], [9.847, 4.645, 23.34], [2.844, 4.647, 23.338], [2.845, 7.456, 23.391], [8.105, -0.651, 21.381], [1.096, 4.599, 21.381], [9.846, -0.606, 23.338], [9.818, 7.142, 18.062], [9.816, 5.73, 19.751], [8.095, 1.877, 21.578], [2.858, 5.718, 19.654], [4.737, 8.674, 17.49], [9.919, 7.45, 16.001], [1.094, 7.127, 21.58], [8.644, 4.789, 14.624], [2.74, 6.958, 17.935], [2.843, 6.016, 21.866], [6.342, 6.016, 21.867], [1.095, 8.601, 22.966], [1.014, 5.855, 17.898], [6.462, 3.317, 19.007], [9.939, 6.533, 13.308], [4.599, -0.647, 21.38], [9.846, 2.204, 23.388], [8.095, 8.6, 22.966], [6.343, 2.206, 23.389], [1.097, 1.877, 21.576], [1.097, 3.35, 22.965], [8.037, 9.634, 19.324], [2.847, 2.205, 23.39], [6.381, 5.747, 19.699], [6.436, 7.109, 17.969], [6.344, 0.767, 21.865], [9.891, 8.529, 19.548], [7.958, 0.455, 17.807], [8.098, 3.351, 22.965], [4.669, 9.766, 19.303], [6.354, 0.506, 19.772], [4.626, 4.474, 19.186], [9.846, 0.764, 21.864], [4.596, 4.602, 21.379], [2.831, 3.206, 19.391], [9.612, 1.81, 12.264], [9.663, 1.9, 14.097], [0.276, 9.265, 13.965], [0.829, 4.487, 14.708], [6.418, 1.75, 17.726], [6.362, 9.658, 13.894], [3.029, 7.953, 15.84], [9.166, 0.094, 12.322], [8.007, 8.628, 13.879], [1.091, 0.854, 18.124], [9.878, 8.431, 12.413], [7.664, 2.891, 14.871], [1.08, 8.368, 17.717], [1.039, 9.007, 15.808], [9.82, 3.258, 18.952], [8.29, 6.861, 15.098], [5.836, 2.207, 15.686], [6.27, 8.458, 19.505], [4.593, 6.39, 15.162], [8.329, 2.645, 16.679], [4.761, 6.689, 13.188]]}, "run_times": ["melt and quench of 2 cells with the learned potential PET-MAD, 64 runs (165 atoms): 2,443 to 5,454 s each on 4 vCPUs (AMD EPYC, Intel Xeon).", "r²SCAN relaxation, 128 runs (165 atoms): 82 to 1,142 s each on 16 vCPUs (AMD EPYC, Intel Xeon).", "HSE06 single point, 4 runs (165 atoms): 401 to 666 s each on 16 vCPUs (AMD EPYC)."]}